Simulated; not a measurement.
{"formula": "RbPbTmBr6", "space_group": "P312", "property": "refractive index and optical absorption", "method": {"name": "r²SCAN+rVV10 by independent particles, moved to HSE06's gap, without excitons, local fields, phonons or spin–orbit coupling", "program": "our DFT code", "known_error": "We have no test with 4f electrons held in the core, and in our tests on 54 other crystals with direct gaps over 1.2 eV, it missed the refractive index measured below the gap by 3% on average."}, "notes": ["The 4f electrons of Tm are held in the core, so every transition from or to them is missing, and the real crystal can absorb light below these onsets.", "The onsets share the error of HSE06's gap. In our tests on ten halides of Tl or Pb, HSE06 without spin–orbit coupling missed the measured gap by 0.3 eV on average, either way.", "In our tests on five halides of Tl or Pb, HSE06's gap with the coupling was 0.4 to 1.0 eV narrower than the measured one.", "Coordinates of k are in the reciprocal axes of the conventional cell.", "The remaining notes are on the crystal's structure and ground state.", "Tm is calculated as trivalent, with its 4f electrons held in the core, so their moment and levels are left out. Its PAW file is pslibrary's, regenerated with an added f projector that was set by agreement with VASP.", "Tm's empty 4f level may really lie below the conduction band, and narrow the gap.", "The gap in r²SCAN+rVV10 is usually too narrow, unless a real 4f level lies inside it.", "With spin–orbit coupling a gap in r²SCAN+rVV10 is usually too narrow, so it needn't be nearer the real one than the gap without.", "The ground state's values with spin–orbit coupling are our DFT code's without it, plus the changes that VASP finds in r²SCAN, since our DFT code can't add it with our PAW files that hold 4f electrons in the core."], "caution": "Some of these results are doubtful; see the notes after them.", "structure": {"cell": {"a": 7.545, "c": 6.961}, "sites": [["Rb", "1a", 0, 0, 0], ["Pb", "1d", "1/3", "2/3", 0.5], ["Tm", "1f", "2/3", "1/3", 0.5], ["Br", "6l", 0.3851, 0.0262, 0.7334]], "relaxed_in": "r²SCAN+rVV10", "starting_structure": "a calculated one from the Alexandria database"}, "values": {"refractive_index_at_long_wavelengths": 1.86, "electronic_permittivity": 3.45, "refractive_index_at_589_nm": 1.91, "refractive_index_at_589_nm_by_polarisation": {"across c": 1.93, "along c": 1.87}, "birefringence_at_long_wavelengths": 0.048, "birefringence_at_589_nm": 0.057, "abbe_number": 22, "onset_of_direct_absorption_at_1_per_μm_eV": 4.96, "onset_above_band_gap_eV": 0.05, "onset_of_direct_absorption_at_10_per_μm_eV": 5.05, "direct_absorption_at_589_nm_per_μm": 0, "efficiency_of_an_ideal_solar_cell_0.5_μm_thick_by_direct_absorption_percent": 0.0}, "ground_state": {"method": "r²SCAN+rVV10", "program": "our DFT code", "energy_above_hull_meV_per_atom": 28, "magnetic_order_without_4f_moments": "none"}, "notes_on_the_results": {"notes": ["Every transition is moved up by 0.50 eV, which makes the least direct gap 4.96 eV, as in HSE06. The band gap in HSE06 is 4.92 eV, and without phonons nothing is absorbed between the two.", "The transition across r²SCAN+rVV10's least direct gap, at a point near k = (0.33, 0.33, 0.23), is allowed: its Kane energy 2|p|²/m is 2.49 eV, as a mean over polarisations (3.7 across c and 0.00 along c).", "The polarisations' onsets lie close together: their spread, from where one reaches 1 per μm to where all do, is 0.07 eV.", "Up to 12 eV, the mean ε₂, smoothed by 0.1 eV, has peaks of 6.7 at 5.3 eV, 5.7 at 5.9 eV, 5.3 at 6.6 eV and 3.3 at 9.4 eV.", "Spin–orbit coupling, which is left out, narrows the least direct gap by an estimated 0.93 eV, and may move the onsets by as much.", "The remaining notes are on the crystal's structure and ground state.", "The ground state's band edges weren't searched for again with spin–orbit coupling, so its gap with that may be too wide."]}, "run_times": {"this_property": ["Our DFT code, HSE06 single point with band energies (9 atoms, 3×3×3 k-mesh, bands at 5 k-points): 2.8 min on 16 vCPUs (Intel Xeon).", "Our DFT code, r²SCAN+rVV10 single point with independent-particle optics (9 atoms, 4×4×4 k-mesh, 101 bands, k·p interpolation between the k-points): 80 s on 4 vCPUs (Intel Xeon).", "Our DFT code, r²SCAN+rVV10 single point with independent-particle optics (9 atoms, 4×4×4 k-mesh, 1 k-point for the optics, 32 empty bands): 52 s on 4 vCPUs (Intel Xeon).", "Together these used 53 vCPU-minutes."]}}